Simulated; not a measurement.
{"formula": "BaMg", "space_group": "Imma", "property": "optical response and colour of a metal", "method": {"name": "r²SCAN", "program": "dft", "known_error": "In our tests on 21 metals, its reflectance near 633 nm missed the measured one by 4 percentage points in the median, but by 19 to 28 in copper, TiN and AuAl₂, and in an earlier test by 38 in VN."}, "notes": ["The spectrum is that of independent particles, without local fields or spin–orbit coupling. The free electrons' damping isn't calculated, but taken as 0.1 eV. The transitions between bands are smeared by 0.1 eV, and their lifetimes, which would smooth peaks and dips, are left out.", "A reflectance is a flat surface's at normal incidence, and the colour is that of its mirror reflection in daylight. They and ε are means over polarisations. The film is free-standing and has that mean ε, and the sunlight is AM1.5G. The sphere is far smaller than the wavelength, and a value for a range is a mean over photon energy. The dip is the lowest clear local minimum from 390 to 750 nm, and its place is only rough.", "The lowest plasmon is taken as the first energy at which ε₁ rises through zero with an ε₂ under 2, or under 5 if that zero is sharp. The strongest peak of energy loss can lie far higher."], "structure": {"cell": {"a": 4.164, "b": 6.271, "c": 12.584}, "sites": [["Ba", "4e", 0, 0.25, 0.0973], ["Mg", "4e", 0, 0.25, 0.6611]], "relaxed_in": "r²SCAN", "starting_structure": "a calculated one from the Alexandria database"}, "values": {"unscreened_plasma_energy_of_free_electrons_eV": 3.38, "least_unscreened_plasma_energy_over_polarisations_eV": 3.01, "polarisation_of_plasmon_and_onset": "along a", "lowest_plasmon_eV": 7.97, "interband_onset_eV": null, "reflectance_percent": {"450 nm": 56, "550 nm": 51, "633 nm": 52, "650 nm": 53}, "permittivity_at_633_nm": {"ε1": -3.1, "ε2": 11}, "dip_in_reflectance": {"wavelength_nm": 520, "reflectance_percent": 49}, "interband_ε2": {"0.5 eV": 46, "0.75 eV": 36, "1 eV": 26, "1.25 eV": 16, "1.5 eV": 13, "2 eV": 11, "3 eV": 7.0, "5 eV": 1.8}, "plasmonic_quality_−ε1/ε2_at_633_nm": 0.29, "colour_CIELAB": {"L*": 77, "a*": 3, "b*": -4, "C*": 5}, "sunlight_absorbed_by_an_opaque_piece_percent": 41, "daylight_through_a_10_nm_film_percent": 39, "width_of_hyperbolic_range_eV": 0.0, "absorption_of_a_small_sphere_in_water_um2_per_um3": {"400 to 700 nm": 28, "700 to 1350 nm": 8.4}, "mean_interband_ε2_from_800_to_2500_nm": 26}, "ground_state": {"method": "r²SCAN", "program": "dft", "energy_above_hull_meV_per_atom": 46, "magnetic_order": "none"}, "notes_on_the_results": {"notes": ["The free electrons' plasma energy is 3.38 eV (3.9 along a, 3.0 along b and 3.2 along c). The plasmon is given for light polarised along a, where the crystal conducts best. With the transitions between bands, the lowest plasmon lies at 7.97 eV, where that polarisation's ε₁ rises through zero and ε₂, with the free electrons' part, is 0.29. By axis, the lowest plasmons are: 7.97 eV along a, 7.98 eV (a zero at 1.79 eV is too damped) along b and 7.90 eV along c.", "For light polarised along a, the ε₂ of the transitions between bands is already over 1 at 0.3 eV, the lowest energy that is looked at, so no onset is given. A clear window, in which it stays under 1 just above the plasmon, is looked for only where the plasmon lies under 5 eV.", "At 633 nm, by axis, ε is −6.3 + 8.9i along a, 0.79 + 12i along b and −3.8 + 11i along c. Depending on the polarisation, it reflects 59% along a, 45% along b and 53% along c, a contrast of 15 points by the unrounded values.", "The absorption of a small sphere of it in water has no strong, clear peak between 0.5 and 5 eV, but rises to 213 μm² per μm³ by 5 eV. The sphere's plasmon needs ε₁ near −3.5 and a small ε₂.", "From 1.79 eV to 2.08 eV, ε₁ is negative for one polarisation and positive for another, and that is the widest of several such stretches. But to count as hyperbolic it has to be larger in size than ε₂ in both, and no such range is 0.05 eV wide. Within that stretch it comes nearest at 1.88 eV, where ε is −7.5 + 9.4i along a, 1.1 + 12i along b and −4.8 + 12i along c.", "The remaining notes are on the crystal's structure and ground state.", "Another structure of this formula, one built by analogy with a form of BaZn, in space group Pm-3m, lies 27 meV per atom below the crystal."]}, "run_times": {"this_property": ["r²SCAN single point with independent-particle optics (4 atoms, 432 k-points, 75 bands, k·p interpolation between the k-points): 75 s on 4 vCPUs (Intel Xeon)."]}}